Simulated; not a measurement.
{"formula": "CrRhAs", "space_group": "P-62m", "property": "relaxed structure and formation energy", "method": {"name": "r²SCAN", "program": "dft", "known_error": "On magnetic metals in our tests, it missed measured formation enthalpies by 0.08 eV per atom and volumes by 2% on average. Its competing phases and elements may have used any of our builds. Put on one zero, their energies agreed within 0.13 meV per atom in nine of ten, but about one magnetic run in fifty ended in another state."}, "notes": ["A learned potential took the relaxation's first steps, and DFT finished it. No distortion of lower symmetry was looked for, except any that an order of spins or orbitals brings, so the crystal may be unstable against one.", "The hull is built from a list of measured and predicted phases of these elements, in the same method. Most of those were relaxed by a learned potential and then loosely by DFT, which in a few left the potential's cell as it was.", "In our tests the cohesive energies of 22 transition metals missed by 0.4 eV per atom on average, and a compound carries its elements' errors in proportion.", "The states at the Fermi level are averaged over about 0.1 eV.", "A label such as As1 counts that element's sites, in the structure's order.", "r²SCAN puts the magnetic metals Cr, Fe and Co too low in energy beside many of their compounds, so one that has been made can seem unstable, most of all where that element is among its competing phases. In our tests, the formation energies of CoSb, Co₂P, Zr₂Co, HfCo₂, FeGe, FeSi and Cr₃Si lay about 0.1 to 0.2 eV per atom above measured ones, but those of Pt's alloys with Cr or Fe (CrPt₃, FePt, FePt₃ and Fe₃Pt) lay about as far below.", "r²SCAN can give a metal moments that are too large, or that the real one lacks, and can choose the wrong order.", "r²SCAN's large moments on Cr made several metals' volumes over 5% too large in our tests."], "caution": "Some of these results are doubtful; see the notes after them.", "structure": {"cell": {"a": 6.438, "c": 3.747}, "sites": [["Cr", "3f", 0.4086, 0, 0], ["Rh", "3g", 0.7448, 0, 0.5], ["As", "1a", 0, 0, 0], ["As", "2d", "1/3", "2/3", 0.5]], "relaxed_in": "r²SCAN", "before_relaxation": {"source": "a measured one from the Crystallography Open Database", "space_group": "P-62m", "cell": {"a": 6.384, "c": 3.718}, "sites": [["Cr", "3f", 0.412, 0, 0], ["Rh", "3g", 0.739, 0, 0.5], ["As", "1a", 0, 0, 0], ["As", "2d", "1/3", "2/3", 0.5]]}}, "values": {"formation_energy_eV_per_atom": -0.435, "energy_above_hull_meV_per_atom": 0, "cohesive_energy_eV_per_atom": 4.37, "band_gap_eV": 0.0, "states_at_fermi_level_per_eV_per_atom": 0.35, "unenhanced_sommerfeld_coefficient_mJ_per_K2_per_mol_of_atoms": 0.82, "density_g_per_cm3": 8.51, "volume_Å3_per_atom": 14.94, "magnetic_order": "antiferromagnetic", "kind_of_order_is_decided_in_this_method": true, "net_moment_μB_per_formula_unit": 0.0, "dimensions_of_bonding": 3, "is_polar": false, "nearest_neighbours_Å": {"Rh–As": 2.44, "Cr–As": 2.63}, "neighbours": {"Cr": "5 As (1 at 2.63 and 4 at 2.70 Å) and 6 Rh (2 at 2.86 and 4 at 2.97 Å)", "Rh": "4 As (2 at 2.44 and 2 at 2.49 Å), 2 Rh at 2.85 Å and 6 Cr (2 at 2.86 and 4 at 2.97 Å) [RhAs₄ tetrahedron, angles 98 to 115°]", "As1": "6 Rh at 2.49 Å and 3 Cr at 2.63 Å [AsRh₆Cr₃ tricapped trigonal prism]", "As2": "3 Rh at 2.44 Å and 6 Cr at 2.70 Å"}, "shortest_distances_of_other_pairs_Å": {"Cr–Cr": 3.38}, "lowest_mixture_of_other_formulas": [{"formula": "Rh2As", "space_group": "Fm-3m", "share_of_atoms": 0.5, "formation_energy_eV_per_atom": -0.525, "structure_is_from": "the Materials Project"}, {"formula": "CrAs", "space_group": "P6_3/mmc", "share_of_atoms": 0.333, "formation_energy_eV_per_atom": -0.404, "structure_is_from": "the Materials Project"}, {"formula": "Cr", "share_of_atoms": 0.167}], "energy_above_that_mixture_meV_per_atom": -38}, "measured": ["Measured at an unlisted temperature: a = 6.384 Å and c = 3.718 Å (Annales de Chimie (Paris) 4, 411, 1979; COD 1008980). The relaxed volume is 2.5% larger. In the measured cell, the relaxed fractional coordinates put every atom within 0.04 Å of its measured place.", "The measured magnetic order is antiferromagnetic, noncollinear, with k = (1/3, 1/3, 1/2), at 3.5 K, by neutron diffraction, on a powder (Shang et al., arXiv:2605.07540, 2026).", "The measured Néel temperature of its Cr atoms is 150 K, by resistivity, heat capacity and magnetisation, on a single crystal (Breitner et al., arXiv:2603.20558, 2026).", "The measured direction of the moments of its Cr atoms is in the basal plane, at 2 K, from the magnetic susceptibility, on a single crystal (Breitner et al., arXiv:2603.20558, 2026).", "The measured Sommerfeld coefficient is 33 mJ/K² per mole of formula units, at low temperatures, from the heat capacity, on a single crystal (Breitner et al., arXiv:2603.20558, 2026).", "A real order can be non-collinear, or repeat over a longer distance than any of the few arrangements that are calculated.", "Measured: volume 14.58 Å³/atom (diffraction)."], "notes_on_the_results": {"notes": ["Through its 5 As, Cr shares edges with 6 Cr and 6 Rh, and corners with 10 Cr (Cr–As–Cr 120 to 138°) and 6 Rh. Through its 4 As, Rh shares edges with 6 Cr and 2 Rh, and corners with 6 Cr and 10 Rh (Rh–As–Rh 98 to 142°).", "The formation energy is relative to antiferromagnetic bcc Cr, fcc Rh and black As (not its usual form).", "Learned potentials relaxed some other structures of this formula and put them higher, and DFT didn't calculate them, so one may still be lower. The nearest is in space group Pnma, and is estimated to lie about 30 meV per atom higher.", "The relaxed crystal is itself among the listed phases, one from the Materials Project, and the Materials Project or the COD lists a sample in its space group.", "A non-collinear magnetic order, of which none was calculated, is likely to be lower.", "In its magnetic order, a distortion strains the crystal by up to 0.3% and shifts atoms by up to 0.04 Å, which is averaged out in the structure that is given."]}, "run_times": {"relaxation_and_ground_state": ["r²SCAN single point, 5 runs (9 atoms, spin-polarised): from 14 s (96 k-points) to 41 s (832 k-points) on 4 vCPUs (AMD EPYC), summing to 2.1 min.", "r²SCAN single point, 10 runs (spin-polarised): from 16 s (18 atoms, 198 k-points, light settings) to 67 s (18 atoms, 336 k-points) on 16 vCPUs (AMD EPYC), summing to 4.7 min.", "r²SCAN relaxation, 4 runs (spin-polarised): from 15 s (9 atoms, 360 k-points, 6 steps) to 60 s (18 atoms, 144 k-points, 6 steps) on 16 vCPUs (AMD EPYC), summing to 2.4 min.", "r²SCAN single point with band energies (18 atoms, 336 k-points, bands at 232 k-points, spin-polarised): 95 s on 16 vCPUs (AMD EPYC).", "Together these used 2.4 vCPU-hours."]}}